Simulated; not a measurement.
{"formula": "Cu3TaTe2S2", "space_group": "Cmm2", "property": "large polarons", "method": {"name": "r²SCAN, by Fröhlich's model and Feynman's solution of it, from the band masses, the Born charges and the vibrations at Γ", "program": "dft", "known_error": "In our tests on six simple semiconductors and halides, the electrons' coupling lay within 20% of the value that follows from measurements in five (listed by Devreese, arXiv:cond-mat/0004497) and was half of it in CuCl (whose measured phonon we took from memory), and holes, edges of d or f bands and compounds of Pb, Bi or Po weren't tested."}, "notes": ["Spin–orbit coupling is left out. Where an edge is made of the levels of Ta or Te, other than s levels, it can change that carrier's mass severalfold, and the other values change with the mass.", "Masses are in electron masses, at the polar phonons' energy from each band edge, and α is the Fröhlich coupling. The model leaves out short-range forces, which can trap a carrier whatever its α.", "Here k is in the reciprocal vectors of the cell that is given.", "The remaining notes are on the crystal's structure and ground state.", "r²SCAN puts Cu's and Ag's filled d levels too high, so such a compound's gap is typically 0.6 to 1.1 eV too narrow, and can close."], "caution": "Some of these results are doubtful; see the notes after them.", "structure": {"cell": {"a": 7.975, "b": 8.298, "c": 5.691}, "sites": [["Cu", "2a", 0, 0, 0], ["Cu", "4c", 0.25, 0.25, 0.4702], ["Ta", "2a", 0, 0, 0.4893], ["Te", "4d", 0.2724, 0, 0.7524], ["S", "4e", 0, 0.2257, 0.2532]], "relaxed_in": "r²SCAN", "starting_structure": "a calculated one, made by putting other elements into a structure from the Materials Project or the Crystallography Open Database and relaxing it with the learned potential PET-OMat"}, "values": {"electron_frohlich_coupling": 0.119, "electron_polaron_binding_meV": 4.1, "electron_polaron_mass_m_e": 1.0, "hole_frohlich_coupling": 0.082, "hole_polaron_binding_meV": 2.8, "hole_polaron_mass_m_e": 0.5, "mean_longitudinal_polar_phonon_meV": 34}, "ground_state": {"method": "r²SCAN", "program": "dft", "energy_above_hull_meV_per_atom": 5, "magnetic_order": "none"}, "notes_on_the_results": {"notes": ["ε∞ is 7.21 and ε₀ is 7.50, and 1/ε∞ − 1/ε₀, as a mean over directions, is 0.00538. The longitudinal polar modes that screen most lie between 16 and 51 meV. One mean stands for them only roughly.", "Electrons, at the zone-boundary point k = (0, 0, 0.5): the conductivity mass is 0.98, and α uses ⟨√m⟩² = 1.1. Summed over the polar modes, α is 0.12, and with a mean phonon of 35 meV the length √(ħ/2mω) is 9.9 Å. The polaron is bound by 4.1 meV, and its mass is 1.0. With the band's anisotropy, the coupling is taken to add to the polaron's mass as α = 0.13 would in a round band. By direction and band, the masses run from about 0.53 to 2.6 or more, so one mass stands for them only roughly. Another valley at the zone-boundary point k = (0.5, 0.5, 0), 0.09 eV further from the gap, is left out.", "Holes, at the zone-boundary point k = (0, 1, 0.5): the conductivity mass is 0.49, and α uses ⟨√m⟩² = 0.52. Summed over the polar modes, α is 0.08, and with a mean phonon of 34 meV the length √(ħ/2mω) is 14.5 Å. The polaron is bound by 2.8 meV, and its mass is 0.50.", "With so narrow a calculated gap, ε∞ and a light band's mass can be far off, and the polarons' values with them."]}, "run_times": {"this_property": ["r²SCAN DFPT Γ-point phonons, permittivity and Born charges with their ground state (8 atoms, 96 k-points, further k-points of its own for the field's response): 36 s on 16 vCPUs (AMD EPYC).", "r²SCAN single point with band energies, 6 runs (8 atoms, 48 k-points): from 10 s (bands at 15 k-points) to 20 s (bands at 56 k-points) on 4 vCPUs (Intel Xeon), summing to 82 s.", "Together these used 15 vCPU-minutes."]}}